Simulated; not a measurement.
{"formula": "TlAgPuS3", "space_group": "Cmcm", "property": "effective masses", "method": {"name": "r²SCAN without spin–orbit coupling or phonons, as the bare bands' conductivity masses, averaged over each edge's carriers at 300 K", "program": "The DFT code and BoltzTraP2 26.3.1", "known_error": "We have no test on magnets or on bands as narrow as its electrons', whose masses depend strongly on the functional, and whose real carriers often hop as small polarons."}, "notes": ["A carrier's mass is the harmonic mean over directions.", "The distance to the next band is the least at one k-point, among the states within 0.1 eV of the edge.", "A density-of-states mass is that of one band with both spins which would hold as many carriers.", "The moments are held in their order, which a real crystal may have lost at 300 K. Another order, even of nearly the same energy, can halve or double a heavy mass.", "In reality an actinide's 5f bands are much changed by spin–orbit coupling and by correlation, which are left out, so the figures for any edge that is made of them are only a rough guide.", "Coordinates of k are in the reciprocal axes of the conventional cell.", "The remaining notes are on the crystal's structure and ground state.", "A partly filled 5f shell has several states in r²SCAN, and a calculation can end in one that is up to 0.1 eV per atom above the lowest, with another gap and another ranking of the magnetic orders.", "r²SCAN puts the filled 5f levels of plutonium too high and the empty ones too low, so the real gap may be much wider than r²SCAN's.", "r²SCAN can choose the wrong magnetic order, or give one to a crystal that really has none."], "caution": "Some of these results are doubtful; see the notes after them.", "structure": {"cell": {"a": 4.103, "b": 13.778, "c": 10.589}, "sites": [["Tl", "4c", 0, 0.2727, 0.25], ["Ag", "4c", 0, 0.5657, 0.25], ["Pu", "4a", 0, 0, 0], ["S", "4c", 0, 0.9461, 0.25], ["S", "8f", 0, 0.3734, 0.5318]], "relaxed_in": "r²SCAN", "starting_structure": "a calculated one from the Open Quantum Materials Database"}, "values": {"electron_mass_mₑ": 6.8, "electron_masses_by_direction_mₑ": {"along a": 3.9, "along c": 6.0, "along b": 46}, "electron_density_of_states_mass_mₑ": 5.7, "effective_density_of_conduction_states_at_300_K_per_cm3": 3.4e+20, "conduction_bottom_at": "near k = (0.44, 1, 0)", "distance_to_the_next_conduction_band_of_its_spin_eV": 0.0, "distance_to_the_conduction_bottom_of_the_other_spin_eV": 1.19, "hole_mass_mₑ": 1.6, "hole_masses_by_direction_mₑ": {"along b": 1.4, "along c": 1.6, "along a": 2.1}, "hole_density_of_states_mass_mₑ": 1.1, "effective_density_of_valence_states_at_300_K_per_cm3": 2.8e+19, "valence_top_at": "Γ", "distance_to_the_next_valence_band_of_its_spin_eV": 0.05, "distance_to_the_valence_top_of_the_other_spin_eV": 0.15}, "ground_state": {"method": "r²SCAN", "program": "dft", "energy_above_hull_meV_per_atom": 0, "magnetic_order": "ferromagnetic", "kind_of_order_is_decided_in_this_method": false}, "notes_on_the_results": {"notes": ["HSE06 puts the conduction bottom near k = (0.33, 1, 0), so the electrons' masses may differ from these.", "The gap of these bands, 0.29 eV, is well under HSE06's, 0.86, so their edges may be other states than the real ones, or have other shapes.", "The remaining notes are on the crystal's structure and ground state.", "The ground state's moments on plutonium are the spins alone, without the orbital moments that spin–orbit coupling brings. The real moments on plutonium, and their order, may be quite different, or they may vanish.", "The magnetic order is undecided, since the lowest states are too close to rank with confidence.", "The gap depends on the order: in r²SCAN and on the same k-points, another state, with opposed spins and no net moment, has a gap that is 0.05 eV wider."]}, "run_times": {"this_property": ["r²SCAN single point with band energies, 7 runs (12 atoms, 144 k-points, spin-polarised): from 20 s (bands at 1 k-point) to 2.9 min (bands at 261 k-points) on 16 vCPUs, summing to 8.0 min.", "BoltzTraP2, band interpolation and Boltzmann transport (12 atoms, 13 bands, 509 irreducible k-points): 19 s on 4 vCPUs (AMD EPYC).", "Together these used 2.2 vCPU-hours."]}}